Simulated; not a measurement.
{"material": "amorphous WO₃", "defect": "Ti in place of W", "method": "These results are calculated by density functional theory, in the hybrid HSE06 unless a key names another functional. The film is modelled by 6 periodic cells, with no surface, which were chosen from 7 for a low energy and a wide gap. First the learned potential PET-MAD-S 1.6 quenched them from the melt at about 70 K/ps, with springs to keep hot anions from pairing. r²SCAN then aged each by keeping whichever of over 100 local disturbances lowered it, and r²SCAN+rVV10 relaxed it to zero stress. Plain r²SCAN then relaxed its atoms once more. Each site is a random W atom of a cell. The film only relaxes about the defect, and isn't melted or annealed with it, so an impurity that was there during growth may be bonded otherwise. Our plane-wave PAW DFT code relaxed each charge at fixed volume and spin, first in r²SCAN (500 eV) from distorted starts and from the neighbouring charges' structures, and then in HSE06 (450 eV) from the best of those, at Γ. Spin–orbit coupling and zero-point motion are left out. Charged cells have Kumagai and Oba's correction, and vertical levels that of Gake et al., both in our own code, with the film's dielectric constants from perturbation theory in r²SCAN, at Γ in one to three of its cells. A carrier that is trapped away from the defect gets a point charge of its own, even in a neutral cell. Where such a neutral has one pair and no spin, the defect's point charge is shifted by the dipole of the ions' moves. With a distant carrier the correction is rough, and can be off by more than the error stated below.", "known_error": "In our tests, mostly on vacancies, H and main-group guests in oxides and nitrides, a site's thermodynamic level in HSE06 moved by 0.05 eV in VASP at the same structures (root mean square), by 0.2 in a cell four times as large, and by 0.2 with 60% more starts, which moved a mean of six sites by 0.1. Most hardly moved, and a few by 1 eV or more. Those starts moved HSE06's vertical levels by 0.4 eV, and formation energies in both HSE06 and r²SCAN by 0.2, apart from two sites in Si₃N₄. Where we compared them, HSE06's gaps of such cells lay from about 1.5 eV under measured ones (SiO₂ and AlN) to about 1 over (Nb₂O₅), so whether a level near an edge is in a real film's gap isn't settled.", "check_against_measurements": "In HSE06, eleven vertical levels in amorphous oxides were 0.9 eV from measured absorption, photoemission and detrapping energies (root mean square), which misses our bar of 0.6, though an absorption also has the attraction that these leave out. The error in a change was 1.2 eV, against 2.1 for predicting none. HSE06's thermodynamic levels in two silicate glasses failed against redox potentials in melts: under 80% of pairs were in order, and changes were worse than predicting none. A melt compensates each charge and these cells don't, and the errors follow the defect's charge, by about 1 eV for each unit.", "definitions": "A level is the Fermi level at which two relaxed charges are equal in energy, whatever barrier lies between them. A vertical level keeps the atoms of its first charge, and has no attraction between electron and hole. Each method's edges are its own highest filled and lowest empty levels of the same cell with nothing added. They can be tail states, and they and the film's own traps can lie on the miscoordinated atoms that a fast quench leaves. U is the level at which a charge gains an electron less that at which it loses one. It is given only at sites where every carrier is on or beside the defect, and the spin on the Ti changes in both steps with no bond between anions made or broken, so its mean needn't be the difference of the mean levels. A carrier counts as spread if under about half of it lies in a sphere of 15 atoms' volume. So small a cell can't hold a shallow, hydrogen-like state. A state with no unpaired electron is spin-restricted. Some vertical levels' final states were also tried with two unpaired electrons, of parallel or opposed spins, and the lowest that is on or beside the defect counts. Each method has its own state of each charge, which is the lowest that it found before any correction, except that one with a spread carrier has to be 0.7 eV lower to count, and one with a carrier trapped elsewhere 0.5 eV. Charges that weren't tried can be lower, as the film itself can trap further carriers. A bond is any contact within 0.45 Å of the covalent radii's sum that no third atom bridges at over 80°. But two cations, or two anions, that have two N or O neighbours in common count as bonded only if they share a filled orbital near the gap. Formation energies have the Fermi level at the method's own valence edge, and exchange atoms with ω-Ti and bcc W. They leave out what the glass itself gained, where undoing the defect shows a gain. If the Ti held all the change, its formal valence would be the charge plus 6.", "charges_tried": ["0", "−1", "−2", "−3", "−4"], "sites": 6, "levels": [{"charges": "0/−1", "above_valence_edge_in_hse06_ev": null, "below_conduction_edge_in_hse06_ev": null, "above_valence_edge_by_site_in_hse06_ev": [null, null, null, 2.27, null, null], "above_valence_edge_in_r2scan_ev": null, "notes_on_hse06": ["At 5 of the 6 sites there is no value, as at charge 0 two holes may do better in the bond that they make in the cell with nothing added, which the search didn't settle.", "At 1 of the 6 sites the spin changes on the atoms beside the Ti, and hardly on the Ti itself."]}, {"charges": "−1/−2", "above_valence_edge_in_hse06_ev": {"mean": 1.19, "standard_deviation": 0.46, "sites": 6}, "below_conduction_edge_in_hse06_ev": {"mean": 2.58, "standard_deviation": 0.5, "sites": 6}, "above_valence_edge_by_site_in_hse06_ev": [1.01, 1.03, 0.98, 1.76, 1.73, 0.62], "above_valence_edge_in_r2scan_ev": {"mean": 0.51, "standard_deviation": 0.36, "sites": 6}, "notes_on_hse06": ["At all 6 sites the spin changes on the atoms beside the Ti, and hardly on the Ti itself."]}, {"charges": "−2/−3", "above_valence_edge_in_hse06_ev": {"mean": 3.55, "standard_deviation": 0.26, "sites": 6}, "below_conduction_edge_in_hse06_ev": {"mean": 0.22, "standard_deviation": 0.15, "sites": 6}, "above_valence_edge_by_site_in_hse06_ev": [3.86, 3.67, 3.36, 3.69, 3.15, 3.55], "above_valence_edge_in_r2scan_ev": {"mean": 2.77, "standard_deviation": 0.28, "sites": 6}, "notes_on_hse06": ["At all 6 sites a carrier lies mainly on the film's atoms beyond the defect's first neighbours at charge −3, in a trap that the film has anyway or that the defect made.", "At 1 of the 6 sites it lies above the conduction edge, so charge −3 is at best metastable."]}, {"charges": "−3/−4", "above_valence_edge_in_hse06_ev": null, "below_conduction_edge_in_hse06_ev": null, "above_valence_edge_by_site_in_hse06_ev": [null, 3.98, null, 3.72, 3.59, 3.62], "above_valence_edge_in_r2scan_ev": null, "notes_on_hse06": ["At 4 of the 6 sites a carrier lies mainly on the film's atoms beyond the defect's first neighbours at charge −3 and −4, in a trap that the film has anyway or that the defect made.", "At 2 of the 6 sites there is no value, as our model of point charges can't reliably place the carriers of charge −4.", "At 1 of the 6 sites it lies above the conduction edge, so charge −4 is at best metastable."]}, {"charges": "0/−2", "above_valence_edge_in_hse06_ev": null, "below_conduction_edge_in_hse06_ev": null, "above_valence_edge_by_site_in_hse06_ev": [null, null, null, 2.01, null, null], "above_valence_edge_in_r2scan_ev": null, "notes_on_hse06": ["At 5 of the 6 sites there is no value, as at charge 0 two holes may do better in the bond that they make in the cell with nothing added, which the search didn't settle."]}], "vertical_levels": [{"from_charge": "−1", "to_charge": "0", "above_valence_edge_in_hse06_ev": {"mean": -0.25, "sites": 1}, "below_conduction_edge_in_hse06_ev": {"mean": 4.1, "sites": 1}, "above_valence_edge_by_site_in_hse06_ev": [null, null, null, -0.25, null, null], "notes_on_hse06": ["At 5 of the 6 sites there is no value, as a carrier lay away from the defect, the orbital nearest the gap wasn't the defect's, the changed state wasn't found on it, a calculation failed, or a relaxed state is in doubt. Any mean leaves such sites out.", "At 1 of the 6 sites it lies within the valence band."]}, {"from_charge": "−1", "to_charge": "−2", "above_valence_edge_in_hse06_ev": {"mean": 3.21, "standard_deviation": 0.51, "sites": 6}, "below_conduction_edge_in_hse06_ev": {"mean": 0.56, "standard_deviation": 0.58, "sites": 6}, "above_valence_edge_by_site_in_hse06_ev": [2.94, 3.02, 3.29, 3.69, 3.85, 2.46], "notes_on_hse06": ["At 1 of the 6 sites it lies within the conduction band."]}, {"from_charge": "−2", "to_charge": "−1", "above_valence_edge_in_hse06_ev": {"mean": 0.18, "standard_deviation": 0.03, "sites": 2}, "below_conduction_edge_in_hse06_ev": {"mean": 3.54, "standard_deviation": 0.22, "sites": 2}, "above_valence_edge_by_site_in_hse06_ev": [null, null, null, 0.16, 0.2, null], "notes_on_hse06": ["At 4 of the 6 sites there is no value, as a carrier lay away from the defect, the orbital nearest the gap wasn't the defect's, the changed state wasn't found on it, or a calculation failed. Any mean leaves such sites out."]}], "states_in_hse06": [{"charge": "0", "sites_by_where_its_carriers_lie": null, "sites_where_it_is_the_lowest_of_the_charges_tried_somewhere_in_the_gap": 1, "sites_where_the_lowest_charge_is_unknown_as_one_has_no_energy": 5, "sites_by_unpaired_electrons": null, "sites_with_a_new_bond_between_anions": null, "bonds_of_the_added_Ti": null, "formation_energy_in_r2scan_ev": null}, {"charge": "−1", "sites_by_where_its_carriers_lie": {"on or beside the defect": 6}, "sites_where_it_is_the_lowest_of_the_charges_tried_somewhere_in_the_gap": 0, "sites_where_the_lowest_charge_is_unknown_as_one_has_no_energy": 5, "sites_by_unpaired_electrons": {"1": 6}, "sites_by_element_with_most_spin": {"O": 6}, "spin_on_the_added_Ti_where_the_state_has_unpaired_electrons": {"mean": -0.03, "standard_deviation": 0.01, "sites": 6}, "bonds_of_the_added_Ti": {"O": {"mean_number": 5.7, "mean_length_angstrom": 1.94}}, "formation_energy_in_r2scan_ev": {"mean": 1.78, "standard_deviation": 0.45, "sites": 6}}, {"charge": "−2", "sites_where_it_is_the_lowest_of_the_charges_tried_somewhere_in_the_gap": 1, "sites_where_the_lowest_charge_is_unknown_as_one_has_no_energy": 5, "sites_by_unpaired_electrons": {"0": 6}, "bonds_of_the_added_Ti": {"O": {"mean_number": 5.3, "mean_length_angstrom": 1.94}}, "formation_energy_in_r2scan_ev": {"mean": 2.29, "standard_deviation": 0.8, "sites": 6}}, {"charge": "−3", "sites_by_where_its_carriers_lie": {"some trapped elsewhere in the film": 6}, "sites_where_it_is_the_lowest_of_the_charges_tried_somewhere_in_the_gap": 1, "sites_where_the_lowest_charge_is_unknown_as_one_has_no_energy": 5, "sites_by_unpaired_electrons": {"1": 6}, "sites_by_element_with_most_spin": {"W": 6}, "spin_on_the_added_Ti_where_the_state_has_unpaired_electrons": {"mean": 0.0, "standard_deviation": 0.0, "sites": 6}, "bonds_of_the_added_Ti": {"O": {"mean_number": 5.3, "mean_length_angstrom": 1.94}}, "formation_energy_in_r2scan_ev": {"mean": 5.06, "standard_deviation": 0.81, "sites": 6}}, {"charge": "−4", "sites_by_where_its_carriers_lie": {"some trapped elsewhere in the film": 6}, "sites_where_it_is_the_lowest_of_the_charges_tried_somewhere_in_the_gap": 1, "sites_where_the_lowest_charge_is_unknown_as_one_has_no_energy": 5, "sites_by_unpaired_electrons": {"2": 6}, "sites_by_element_with_most_spin": {"W": 6}, "spin_on_the_added_Ti_where_the_state_has_unpaired_electrons": {"mean": 0.01, "standard_deviation": 0.02, "sites": 6}, "bonds_of_the_added_Ti": {"O": {"mean_number": 5.2, "mean_length_angstrom": 1.92}}, "formation_energy_in_r2scan_ev": null}], "film": {"cells": 6, "atoms_in_a_cell": {"O": 81, "W": 27}, "atoms_of_all_its_cells_by_number_of_bonds_in_r2scan": {"O": {"1": 110, "2": 355, "3": 20, "4": 1}, "W": {"4": 9, "5": 70, "6": 83}}, "density_in_r2scan_rvv10_g_per_cm3": 5.28, "static_dielectric_constant_in_r2scan": 15.91, "electronic_dielectric_constant_in_r2scan": 3.56, "gap_in_hse06_ev": 3.77, "gap_in_r2scan_ev": 2.71, "cells_found_to_trap_one_hole_stably_with_nothing_added_in_hse06": "6 of 6", "level_of_that_hole_above_valence_edge_in_hse06_ev": {"mean": 0.99, "standard_deviation": 0.1, "sites": 6}, "cells_found_to_trap_one_electron_stably_with_nothing_added_in_hse06": "6 of 6", "level_of_that_electron_above_valence_edge_in_hse06_ev": {"mean": 3.38, "standard_deviation": 0.18, "sites": 6}}, "run_times": ["a batch of r²SCAN relaxations in our DFT code, 149 runs (108 atoms): 14 to 1,071 s each on 16 vCPUs (AMD EPYC, Intel Xeon).", "a batch of HSE06 relaxations in our DFT code, 65 runs (108 atoms): 72 to 2,187 s each on 16 vCPUs (AMD EPYC, Intel Xeon).", "a batch of HSE06 single points in our DFT code, 6 runs (108 atoms): 50 to 6,966 s each on 16 vCPUs (AMD EPYC).", "a further r²SCAN relaxation in our DFT code, 7 runs (108 atoms): 646 to 965 s each on 4 vCPUs (Intel Xeon).", "a further r²SCAN relaxation in our DFT code, 3 runs (108 atoms): 36 to 178 s each on 16 vCPUs (Intel Xeon).", "a further r²SCAN relaxation in our DFT code, 2 runs: 41 to 119 s each on 8 vCPUs (Intel Xeon).", "a further HSE06 relaxation in our DFT code, 2 runs: 143 to 281 s each on 8 vCPUs (Intel Xeon).", "a further HSE06 relaxation in our DFT code, 3 runs (108 atoms): 261 to 308 s each on 16 vCPUs (Intel Xeon).", "a further HSE06 single point in our DFT code (108 atoms): 121 s on 16 vCPUs (Intel Xeon)."]}